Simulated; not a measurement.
{"formula": "MgCoF6", "space_group": "R-3", "property": "phonon spectrum", "method": {"name": "harmonic phonons by finite displacements in r²SCAN+U", "program": "The DFT code for the forces and phonopy 4.13 for the interpolation, with our own scripts for the force constants and sums", "known_error": "In our tests of r²SCAN on magnetic insulators, mostly with a U, the highest optical frequency at Γ, without any longitudinal shift, was typically 1% from the measured one and at worst 35% (17 crystals), and the entropy, which lacks the spins' part, up to 22% too low (4)."}, "notes": ["The force constants are from frozen waves at 8 distinct wavevectors, on a superlattice that is at least 9 Å across.", "Its magnetic state has less symmetry than its space group, as has any distortion that comes with it, which can split modes, and where it makes two kinds of one named point, the softer is listed.", "The LO–TO splitting is from Born charges and ε∞ found by perturbation theory with PBEsol+U, on the crystal as relaxed in PBEsol+U, with a U of 3.32 eV on Co, so the longitudinal modes and the highest frequency are less sure than the rest.", "The optical frequencies at Γ are without the shift of the longitudinal modes.", "On a superlattice under 10 Å across the displacements may be off by 5% or more, since it has few of the long waves on which they rest.", "The sums over the modes are given whether or not the crystal survives to each temperature, and leave out anharmonicity, thermal expansion and the spins' part.", "An instability between the calculated wavevectors could be missed, as could a weak one to a uniform strain.", "The Debye temperature is that of a Debye spectrum with the same mean frequency, and can lie far from the usual one, which rests on the sound waves.", "The dispersion's lines are in the reciprocal axes of the conventional cell, and run from Γ up to the wave that doubles the primitive cell. A point with * is interpolated, which is least sure for the lowest branches, and can make a real mode imaginary. At ζ = 0 the longitudinal modes have their shift for that direction. On a superlattice under 10 Å across, a low mode with * can be off by half or more, as one was in our test of HfVGe. The moments make some equivalent directions unlike. Each line is only one of those, and its indices don't say which.", "Wavevectors q are in the reciprocal axes of the conventional cell.", "The remaining notes are on the crystal's structure and ground state.", "In our tests on five chlorides and bromides, the gap in r²SCAN with a U was up to 1.5 eV too narrow. We have tested no fluoride, whose gap may be several eV too narrow.", "r²SCAN+U can choose the wrong magnetic order, or give one to a crystal that really has none."], "caution": "The crystal's structure or ground state is in some doubt; see the notes after the results.", "values": {"has_imaginary_modes": false, "highest_frequency_cm-1": 711, "optical_frequencies_at_gamma_cm-1": [145, 145, 206, 213, 213, 251, 301, 301, 314, 317, 329, 329, 399, 418, 418, 495, 495, 617, 629, 634, 634], "highest_longitudinal_frequency_at_gamma_cm-1": 711, "frequencies_at_zone_boundary_cm-1": {"q = (0, 1/2, 1)": [88, 90, 135, 138, 145, 185, 227, 236, 240, 281, 285, 294, 307, 324, 334, 402, 420, 424, 490, 561, 618, 628, 649, 665], "q = (1/2, 0, 1/2)": [113, 124, 125, 131, 132, 164, 231, 248, 258, 270, 294, 309, 333, 351, 359, 369, 391, 400, 509, 522, 607, 630, 641, 709], "q = (0, 0, 3/2)": [120, 120, 123, 123, 158, 170, 246, 246, 259, 259, 283, 304, 351, 364, 364, 373, 373, 397, 514, 514, 624, 624, 642, 706]}, "dispersion_cm-1": {"(ζ, 0, 0)": {"ζ = 0": [0, 0, 0, 145, 145, 206, 213, 220, 251, 301, 314, 317, 329, 329, 331, 399, 418, 442, 495, 495, 617, 629, 634, 711], "ζ = 3/8*": [83, 102, 129, 131, 138, 172, 230, 235, 267, 272, 298, 304, 323, 341, 358, 377, 399, 415, 507, 518, 611, 632, 642, 703], "ζ = 3/4*": [83, 119, 126, 129, 154, 168, 230, 244, 256, 280, 284, 310, 322, 353, 362, 372, 383, 418, 510, 517, 627, 633, 641, 690], "ζ = 9/8*": [83, 103, 130, 139, 141, 176, 228, 235, 263, 282, 288, 306, 335, 340, 366, 370, 400, 410, 503, 521, 628, 633, 636, 697], "ζ = 3/2": [88, 90, 135, 138, 145, 185, 227, 236, 240, 281, 285, 294, 307, 324, 334, 402, 420, 424, 490, 561, 618, 628, 649, 665]}, "(ζ, ζ, 0)": {"ζ = 0": [0, 0, 0, 145, 145, 206, 213, 220, 251, 301, 314, 317, 329, 329, 331, 399, 418, 442, 495, 495, 617, 629, 634, 711], "ζ = 1/6*": [58, 92, 105, 131, 142, 183, 225, 233, 260, 278, 308, 309, 320, 334, 363, 377, 404, 421, 506, 510, 611, 632, 643, 705], "ζ = 1/4*": [85, 120, 122, 136, 144, 163, 227, 240, 264, 272, 298, 304, 320, 339, 359, 378, 387, 419, 512, 517, 609, 633, 648, 696], "ζ = 1/3*": [102, 116, 122, 142, 146, 160, 228, 242, 258, 274, 291, 301, 321, 330, 350, 374, 405, 419, 506, 532, 615, 629, 654, 681], "ζ = 1/2": [88, 90, 135, 138, 145, 185, 227, 236, 240, 281, 285, 294, 307, 324, 334, 402, 420, 424, 490, 561, 618, 628, 649, 665]}, "(0, 0, ζ)": {"ζ = 0": [0, 0, 0, 145, 145, 206, 213, 213, 275, 301, 301, 317, 328, 329, 329, 418, 418, 432, 495, 495, 629, 634, 634, 700], "ζ = 3/8*": [40, 40, 56, 143, 143, 199, 215, 215, 281, 297, 297, 314, 329, 333, 333, 412, 412, 428, 498, 499, 631, 632, 632, 701], "ζ = 3/4*": [75, 75, 106, 139, 139, 186, 222, 222, 287, 287, 287, 309, 334, 342, 342, 399, 399, 417, 505, 506, 629, 629, 636, 703], "ζ = 9/8*": [103, 103, 132, 132, 143, 175, 234, 234, 271, 271, 286, 305, 344, 354, 354, 384, 384, 404, 511, 511, 626, 626, 640, 705], "ζ = 3/2": [120, 120, 123, 123, 158, 170, 246, 246, 259, 259, 283, 304, 351, 364, 364, 373, 373, 397, 514, 514, 624, 624, 642, 706]}}, "density_of_states": {"bin_width_cm-1": 40, "percent_of_modes": [0, 2, 7, 12, 4, 7, 9, 11, 10, 7, 7, 0, 5, 3, 0, 9, 4, 3]}, "mean_frequency_cm-1": 341, "mean_frequency_by_element_cm-1": {"Mg": 316, "Co": 393, "F": 337}, "debye_temperature_of_the_mean_frequency_K": 654, "widest_gap_cm-1": 48, "branch_groups": [{"branches": 6, "range_cm-1": [0, 205], "kinetic_energy_percent": {"F": 77, "Co": 17}}, {"branches": 12, "range_cm-1": [213, 442], "kinetic_energy_percent": {"F": 72, "Mg": 21}}, {"branches": 2, "range_cm-1": [490, 561], "kinetic_energy_percent": {"F": 97}}, {"branches": 4, "range_cm-1": [607, 711], "kinetic_energy_percent": {"F": 69, "Co": 30}}], "zero_point_energy_meV_per_atom": 63.4, "vibrational_free_energy_meV_per_atom": {"50 K": 63, "100 K": 62, "200 K": 53, "298 K": 37, "600 K": -51, "1000 K": -222}, "vibrational_entropy_J_per_K_mol_atoms": {"50 K": 1.0, "100 K": 4.5, "200 K": 12.6, "298 K": 19.6, "600 K": 34.8, "1000 K": 47.0}, "isochoric_heat_capacity_J_per_K_mol_atoms": {"50 K": 2.6, "100 K": 7.8, "200 K": 15.6, "298 K": 19.5, "600 K": 23.3, "1000 K": 24.3}, "isochoric_specific_heat_at_298_K_J_per_g_K": 0.792, "mean_on_site_force_constant_N_per_m": {"Mg": 159, "Co": 724, "F": 162}, "rms_displacement_along_one_axis_at_298_K_Å": {"Mg": 0.086, "Co": 0.073, "F": 0.103}, "rms_displacement_along_one_axis_at_0_K_Å": {"Mg": 0.052, "Co": 0.036, "F": 0.061}, "rms_displacement_by_axis_at_298_K_Å": {"Mg": {"c": 0.084, "perpendicular to c": 0.087}, "Co": {"c": 0.07, "perpendicular to c": 0.074}, "F": {"c": 0.105, "perpendicular to c": 0.103}}}, "structure": {"cell": {"a": 4.889, "c": 12.969}, "sites": [["Mg", "3a", 0, 0, 0], ["Co", "3b", 0, 0, 0.5], ["F", "18f", 0.0223, 0.382, 0.2456]], "relaxed_in": "r²SCAN+U (U = 2.3 eV on Co)", "starting_structure": "a calculated one from the Materials Project"}, "ground_state": {"method": "r²SCAN+U", "program": "dft", "energy_above_hull_meV_per_atom": 0, "magnetic_order": "antiferromagnetic", "kind_of_order_is_decided_in_this_method": false}, "notes_on_the_results": {"notes": ["The zone's boundary is listed only where a wave doubles the cell. The softest mode there has 54% of its kinetic energy on F, 33% on Co and 13% on Mg, and moves the atoms mostly perpendicular to c.", "The forces are those of its calculated antiferromagnetic order at 0 K.", "The remaining notes are on the crystal's structure and ground state.", "The magnetic order is undecided, since the lowest states are too close to rank with confidence.", "The gap depends on the order: in r²SCAN+U and on the same k-points, another state, with a net moment of 1.0 μB per formula unit, has a gap that is 0.16 eV narrower."]}, "run_times": {"this_property": ["r²SCAN+U single point, 124 runs (spin-polarised): from 17 s (16 atoms, 192 k-points) to 71 s (32 atoms, 96 k-points) on 16 vCPUs, summing to 80 min.", "PBEsol+U single point, 4 runs (16 atoms, spin-polarised): from 10 s (32 k-points, light settings) to 20 s (60 k-points) on 4 vCPUs (AMD EPYC), summing to 53 s.", "PBEsol+U single point (16 atoms, 210 k-points, spin-polarised): 13 s on 16 vCPUs (AMD EPYC).", "PBEsol+U search for the lowest filling of the orbitals, 2 runs (16 atoms, 18 k-points, spin-polarised, light settings): 8 to 62 s each on 4 vCPUs (AMD EPYC).", "PBEsol+U relaxation (16 atoms, 60 k-points, spin-polarised, 7 steps): 13 s on 16 vCPUs (AMD EPYC).", "PBEsol+U single point with band energies, 3 runs (16 atoms, 210 k-points, spin-polarised): from 16 s (bands at 17 k-points) to 27 s (bands at 103 k-points) on 16 vCPUs, summing to 66 s.", "PBEsol+U DFPT permittivity and Born charges with their ground state (16 atoms, 120 k-points, further k-points of its own for the field's response, spin-polarised): 52 s on 16 vCPUs (AMD EPYC).", "phonopy, phonon spectrum and thermal properties from given force constants (8 atoms): 4 s on 4 vCPUs (AMD EPYC).", "phonopy, phonon density of states from given force constants (8 atoms): 3 s on 4 vCPUs (AMD EPYC).", "phonopy, phonon dispersion from given force constants (8 atoms): 2 s on 4 vCPUs (AMD EPYC).", "Together these used 22 vCPU-hours."]}}